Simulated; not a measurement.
{"property": "XPS core-level shifts at a defect", "host": "hexagonal La₂O₃", "formula": "La2O3", "space_group": "P-3m1", "defect": "Zr on a site of La", "symbol": "Zr_La(-1)", "charge": -1, "series": ["Core-level shifts of Zr in hexagonal La₂O₃", "Core-level shifts of the host's atoms around a guest on a site of La in hexagonal La₂O₃"], "method": "Every value is calculated by DFT, and not measured, in the plane-wave PAW program VASP 6.6.1. The cell has 120 sites, on a lattice from r²SCAN in our DFT code, with one mean-value k-point, a cutoff of 410 eV and the PAW files La, O and Zr_sv. The start is the lowest state of this charge in an earlier search of many sites, shapes and spins, in r²SCAN and HSE06. Its relaxation is in the meta-GGA r²SCAN, as a closed shell. That state's bonds, charges and core levels are used to choose at most three atoms, within 5.5 Å of the defect. On that structure, r²SCAN, the screened hybrid HSE06 and the GGA PBEsol give each one's binding energy as the difference of two total energies (ΔSCF), without and with a whole core hole. Its electron leaves the cell, the valence electrons relax, and the atoms and the other core electrons are held. The hole has no spin, and there is no spin–orbit coupling. Such an energy holds a constant of the PAW file, so only its shift is given, from a reference in the same supercell. Our own code aligns each cell with the perfect one by its far atoms' core levels, and takes out the potential of a charged defect's images, as Kumagai and Oba's point charges (Phys. Rev. B 89, 195205) in the crystal's calculated static permittivity. Bader charges are from critic2, with the smooth valence density summed in the whole density's basins, so they can differ from all-electron ones. The warm-ups start from neutral atoms' density, which in a charged cell draws a harmless warning from VASP's mixer (BRMIX).", "definitions": "A positive shift is to a higher binding energy. It's that between two peaks of one sample, with one Fermi level, in the limit of few defects. A defect that moves the Fermi level also moves all the peaks together, which isn't counted. A charged defect's own potential is counted, with no screening by free carriers or by a nearby defect of the other sign. The initial-state part is from the Kohn–Sham core level in the ground state, and the screening part is the rest, which is negative where the electrons screen the hole better than at the reference. The final state is the one that an SCF with a closed shell reached, and there are no satellites, widths or intensities. Few atoms lie beside a dilute defect, so a shift doesn't show that its peak could be seen. A small v is a vacancy.", "lab_check": "This method missed its lab check, whose mark was a mean miss of 25%. On 36 shifts of a host's atom with one or two known bonds changed, r²SCAN's mean miss was 0.63 eV, or 56% of the measured shifts' mean size (59% in HSE06 and 52% in PBEsol). Of the 34 that were measured at 0.3 eV or more, it gave 33 the right sign and 1 almost no shift, but it gave the smaller shift of Si–H in silicon the wrong sign. All are lines of O, C, Si, Ge or As, so no metal's line was checked, and none was measured at a lone defect in a bulk crystal. They are of the same bond at a surface, at an interface or in a film, where its strain, screening and charge differ. Our shift was too large in 13 of the 14 where our defect was charged (mostly O–H), and too small in 15 of the 22 where it was neutral. On 6 shifts between two forms of a guest, mostly in heavily doped or implanted samples, r²SCAN's mean miss was 2.55 eV (89%), with every sign right. Most of that miss is from two shifts in SiO₂ between forms of opposite charge, which it made about 2.5 times too large.", "known_error": "In our tests in r²SCAN, a cell about twice as large moved 35 shifts at 16 charged defects by a mean 0.02 eV (1.5% of their mean size) and at most 0.08, and 12 shifts at 6 neutral ones by a mean 0.04 eV (6%) and at most 0.15, at a deep defect in silicon. A cutoff of 600 eV with harder PAW files for the light elements moved 20 shifts by a mean 0.01 eV (0.7%). Like atoms' core levels in the perfect cells differ by up to 0.04 eV, and mostly by under 0.01, so a shift of under 0.1 eV means little. Searching 61 defects again, with three times the random moves, found a lower state at 7 of their 183 stable charges (4%).", "lines": [{"line": "Zr 3d", "atom": "Zr1", "which": "the defect's own Zr", "neighbours_in_r²SCAN": "5 O at 2.07 to 2.24 Å", "Bader_charge_in_r²SCAN_e": 2.01, "against": "the line of Zr_La(+1) in the same crystal", "shift_eV": {"r²SCAN": -1.85, "HSE06": -2.19, "PBEsol": -1.54}, "agreement_between_methods": "The three methods agree on the sign. They span 0.65 eV, or 35% of their mean size.", "parts_in_r²SCAN_eV": {"initial_state": -1.01, "screening": -0.84}, "alignment_and_images_included_in_r²SCAN_eV": -0.2, "reference_sites_in_r²SCAN": [{"neighbours": "6 O at 2.06 to 2.24 Å", "Bader_charge_e": 2.58}]}, {"line": "O 1s", "atom": "O4", "which": "the O whose bonds the defect changes most, or one of several such, which is on or near a site of its own, 2.1 Å from the nearest part of the defect", "neighbours_in_r²SCAN": "1 Zr at 2.13 Å and 4 La at 2.74 to 2.75 Å", "Bader_charge_in_r²SCAN_e": -1.43, "against": "the line of O on the same kind of site in the perfect crystal", "shift_eV": {"r²SCAN": 0.33, "HSE06": 0.3, "PBEsol": 0.33}, "shift_from_the_mean_line_of_all_its_sites_eV": {"r²SCAN": 0.06, "HSE06": 0.04, "PBEsol": 0.07}, "agreement_between_methods": "The three methods agree on the sign. They span 0.03 eV, or 9% of their mean size.", "parts_in_r²SCAN_eV": {"initial_state": 0.29, "screening": 0.04}, "alignment_and_images_included_in_r²SCAN_eV": -0.15, "reference_sites_in_r²SCAN": [{"is_this_atom's": true, "share": 0.33, "neighbours": "6 La at 2.73 Å", "Bader_charge_e": -1.44, "shift_from_the_mean_eV": -0.26}, {"share": 0.67, "neighbours": "4 La at 2.37 to 2.45 Å", "Bader_charge_e": -1.36, "shift_from_the_mean_eV": 0.13}]}, {"line": "O 1s", "atom": "O7", "which": "of the O at and around the defect, the one with the largest negative initial-state shift, which is on or near a site of its own, 3.4 Å from the nearest part of the defect", "neighbours_in_r²SCAN": "5 La at 2.48 to 2.81 Å", "Bader_charge_in_r²SCAN_e": -1.42, "against": "the line of O on the same kind of site in the perfect crystal", "shift_eV": {"r²SCAN": -0.3, "HSE06": -0.33, "PBEsol": -0.28}, "shift_from_the_mean_line_of_all_its_sites_eV": {"r²SCAN": -0.56, "HSE06": -0.59, "PBEsol": -0.54}, "agreement_between_methods": "The three methods agree on the sign. They span 0.05 eV, or 16% of their mean size.", "parts_in_r²SCAN_eV": {"initial_state": -0.27, "screening": -0.03}, "alignment_and_images_included_in_r²SCAN_eV": -0.15, "reference_sites_in_r²SCAN": [{"is_this_atom's": true, "share": 0.33, "neighbours": "6 La at 2.73 Å", "Bader_charge_e": -1.44, "shift_from_the_mean_eV": -0.26}, {"share": 0.67, "neighbours": "4 La at 2.37 to 2.45 Å", "Bader_charge_e": -1.36, "shift_from_the_mean_eV": 0.13}]}], "structure_in_r²SCAN": {"shape": "One Zr lies 0.51 Å from a 7-fold site of La, with 5 O at 2.07 to 2.24 Å.", "largest_force_eV_per_Å": 0.03, "nearest_and_most_shifted_atoms": {"columns": "atom, x, y and z (Å from the defect's middle), Bader charge (e), and initial-state shift (eV; La 3d, O 1s and Zr 3d) from its own site in the perfect crystal, or for one of the defect's own atoms from its reference", "rows": ["Zr1 0.000 0.000 0.000 +2.01 -1.01", "O2 1.472 1.425 -0.289 -1.38 +0.18", "O3 -0.487 -1.988 -0.311 -1.38 +0.19", "O4 1.233 -0.718 1.579 -1.43 +0.29", "O5 -0.338 0.213 -2.156 -1.38 +0.02", "O6 -1.943 1.106 -0.171 -1.39 -0.03", "O7 -2.464 -1.137 2.019 -1.42 -0.27", "O8 -0.276 2.705 2.017 -1.42 -0.26", "La9 -0.254 -2.074 -2.758 +2.01 -0.11", "La10 1.681 1.292 -2.749 +2.02 -0.17", "La11 1.595 -3.119 0.297 +1.97 +0.00", "La12 3.498 0.200 0.322 +1.98 -0.02", "La13 -2.265 1.268 -2.748 +2.06 -0.28", "La14 1.580 1.371 3.318 +2.10 -0.08", "La15 -0.390 -2.056 3.330 +2.10 -0.08", "La16 -2.317 -3.276 0.373 +2.08 -0.25", "La17 1.662 3.662 0.374 +2.08 -0.26"]}, "references": {"Zr_La(+1)": "One Zr lies on a 7-fold site of La, with 6 O at 2.06 to 2.24 Å."}, "primitive_cell_Å": ["3.9352 0.0000 0.0000", "-1.9676 3.4080 0.0000", "0.0000 0.0000 6.1270"], "supercell_matrix": [[2, 4, 0], [2, -2, 0], [-1, -2, -2]], "nearest_image_Å": 13.6}, "run_times": ["r²SCAN relaxation in VASP, with core levels and a triplet's single point, 2 runs (120 atoms): 2,300 to 4,998 s each on 16 vCPUs (AMD EPYC, Intel Xeon).", "r²SCAN relaxation of the perfect cell in VASP, with core levels (120 atoms): 1,021 s on 16 vCPUs (AMD EPYC).", "r²SCAN single point in VASP, and its Bader charges in critic2, 3 runs (120 atoms): 481 to 2,693 s each on 16 vCPUs (AMD EPYC).", "r²SCAN single points without a core hole and with each, in VASP, from a semilocal warm-up, 3 runs (120 atoms): 2,306 to 6,622 s each on 16 vCPUs (AMD EPYC, Intel Xeon).", "HSE06 single point without a core hole, in VASP, from a semilocal warm-up, 3 runs (120 atoms): 1,283 to 2,217 s each on 16 vCPUs (AMD EPYC, Intel Xeon).", "HSE06 single point with a core hole, in VASP, from a semilocal warm-up, 6 runs (120 atoms): 1,027 to 2,424 s each on 16 vCPUs (AMD EPYC, Intel Xeon).", "PBEsol single points without a core hole and with each, in VASP, from a semilocal warm-up, 3 runs (120 atoms): 351 to 1,007 s each on 16 vCPUs (AMD EPYC).", "PBEsol single point without a core hole, in VASP, from a semilocal warm-up (120 atoms): 292 s on 16 vCPUs (AMD EPYC)."]}